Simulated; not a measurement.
{"material": "amorphous SiO₂/largely crystalline HfO₂ with an oxide layer of 50% Cs and 50% Te", "family": "dipole layers between amorphous silica and largely crystalline hafnia", "design": {"dopant": "Te", "codopant": "Cs", "share": 50}, "added_cations_1e14_per_cm2": {"Cs": 3.63, "Te": 3.63}, "method": "Learned potentials made this structure. NEP89 quenched the two films, and PET-MAD relaxed them, and then, with every mass set to 25 u, melted the middle of the stack at 5000 K, held it at 3200 K for 4.5 ps, cooled it to 1400 K in 9 ps and then to 100 K, and relaxed it. r²SCAN at 500 eV (PAW, Γ point, dipole correction) then relaxed it for up to 12 steps, towards 0.12 eV/Å. Atoms tagged 0 stayed where the potentials put them, and those tagged 2 moved as one body. The undoped stacks' and crystalline oxides' values were calculated beforehand in the DFT code, with the same PAW files. A threshold shift is the vacuum step of a blank, which is the same stack with a layer of HfO₂, less this stack's.", "check_against_measurements": "This method missed its check: for six elements, differences between mean shifts were 0.32 V off, where 0.25 was allowed and predicting no change gives 0.44. That supports a large change's direction, and not its size. The other quantities are unchecked. No measured shift was compared for Cs. No measured shift was compared for Te.", "limits": "There is no silicon channel, gate metal or fixed charge, and the layer was put at the interface by hand. The potentials have no explicit long-range electrostatics. PET-MAD's energies favour large dipoles more than r²SCAN's do, so it probably exaggerates differences between layers. The slab's free faces can set its gap. The melt's height is fixed by an assumed volume for each oxide, which the added thickness mostly repeats.", "note": "This is one small glass. Its step scatters from glass to glass by 0.6 to 1.2 V, depending on the layer, so only the mean of many is a prediction. A state's shares are as the DFT code divides it among the atoms, and another division would give other shares.", "zero_of_the_shifts": "The blank only adds HfO₂ to HfO₂, which should shift nothing, yet its vacuum step lies 0.26 ± 0.05 V from that of the stack with no layer, for an unknown cause. So the zero of these shifts is unsure by about that much, and those from the blank were mostly more negative than the measured ones.", "threshold_shift_of_all_cells_V": {"mean": -1.445, "standard_error": 0.093, "cells": 127, "mean_from_the_stack_with_no_layer": -1.183}, "r2SCAN": {"vacuum_step_hafnia_less_silica_eV": -0.152, "slab_gap_eV": 3.566, "highest_filled_state_shares": {"Si": 0.01, "O": 0.75, "Hf": 0.0, "Cs": 0.02, "Te": 0.21}, "lowest_empty_state_shares": {"Si": 0.0, "O": 0.48, "Hf": 0.07, "Cs": 0.02, "Te": 0.43}, "threshold_shift_V": -0.7, "largest_force_left_eV_per_angstrom": 0.078, "dopants": {"Cs": {"effective_coordination_number": 6.58, "oxygen_bond_angstrom": 3.172, "share_of_its_oxygens_on_Si": 0.43, "share_of_its_oxygens_on_Hf": 0.39}, "Te": {"effective_coordination_number": 3.13, "oxygen_bond_angstrom": 1.912, "share_of_its_oxygens_on_Si": 0.23, "share_of_its_oxygens_on_Hf": 0.46}}, "Si_O_Si_bridges": 46, "oxygens_on_one_Si": 4, "O_O_bonds": 0}, "structure_from_the_learned_potentials": {"cell_angstrom": [10.5, 10.5, 30.0], "elements": "Si O Si O O O O O O Si O O O O Si Si O Si O Si O O O O Si O Si Si O O Si O O Si Si Si O O O Si O Si O O O Si Si Si Si O O O O O O O O O O O Si Si O O Si O O Si O O O O O O O Hf Hf O O Hf O O O Hf O O Hf O Hf O O Hf O Hf O O Hf Hf O O Hf O O Hf O O O O Hf Hf Hf O O O O O Hf O Hf O O O O O O O O Hf Hf O O O Hf Hf Hf O O O O O O Hf Hf O Cs O O O O Cs Te Te Te Cs O O O Cs O O Te O", "tags": "000101000011010100011110011110011111011001010010000110010001110111100011112121111121212121212111112212112121222211122122222112111221221212221222111111111111111111", "positions_angstrom": [[9.522, 5.212, 6.258], [1.116, 10.161, 7.468], [8.882, 2.516, 6.251], [1.861, 9.854, 11.498], [2.77, 6.05, 5.425], [8.22, 3.123, 12.218], [8.828, 3.955, 5.474], [6.67, 3.954, 8.824], [2.35, 8.626, 5.543], [1.227, 9.735, 5.878], [0.199, 7.855, 12.207], [9.476, 5.442, 12.315], [7.623, 1.512, 5.984], [4.556, 8.279, 9.914], [9.323, 7.994, 6.197], [3.369, 4.428, 8.984], [2.025, 3.406, 5.163], [4.542, 7.228, 8.708], [2.175, 1.933, 7.213], [2.972, 0.35, 10.88], [8.399, 1.113, 10.498], [0.781, 1.794, 9.412], [2.568, 1.877, 11.343], [5.944, 7.46, 7.889], [6.15, 8.318, 6.509], [4.477, 10.431, 11.329], [9.402, 6.984, 11.792], [10.125, 8.011, 9.276], [2.894, 0.328, 9.256], [8.635, 5.38, 7.625], [1.447, 2.0, 5.756], [6.814, 9.584, 10.211], [6.138, 2.285, 10.779], [6.844, 7.815, 13.382], [9.387, 4.023, 11.549], [1.42, 2.767, 10.57], [1.71, 0.561, 5.035], [4.263, 3.121, 9.272], [5.706, 8.285, 12.293], [3.375, 7.465, 5.993], [9.518, 6.581, 5.415], [7.461, 1.821, 11.622], [7.717, 8.217, 6.09], [4.234, 5.756, 9.364], [3.365, 7.484, 7.619], [2.111, 4.739, 6.139], [1.528, 8.265, 11.358], [8.258, 4.146, 8.6], [6.875, 0.624, 7.15], [3.033, 4.495, 7.434], [9.944, 7.774, 7.703], [7.067, 0.831, 12.818], [0.299, 3.236, 11.617], [5.924, 9.937, 6.602], [8.842, 2.826, 7.848], [9.538, 9.434, 9.78], [4.935, 7.755, 5.538], [0.576, 4.932, 6.637], [10.242, 9.147, 5.509], [1.172, 7.945, 9.783], [8.178, 10.262, 9.626], [5.791, 2.673, 9.245], [5.98, 1.523, 8.142], [9.283, 6.938, 10.17], [5.432, 9.149, 10.956], [9.005, 4.254, 10.005], [8.192, 7.745, 12.496], [1.67, 0.915, 8.366], [10.326, 1.927, 5.879], [8.086, 10.448, 7.995], [2.079, 4.134, 9.938], [2.748, 7.429, 11.958], [1.424, 1.379, 21.302], [1.467, 8.66, 20.583], [1.472, 4.628, 24.96], [3.265, 2.092, 20.728], [8.477, 6.072, 23.43], [8.678, 9.586, 17.499], [8.503, 6.324, 21.368], [10.297, 7.647, 20.867], [5.09, 6.347, 21.304], [6.884, 3.814, 19.272], [6.72, 2.237, 22.954], [10.099, 2.182, 20.761], [1.465, 2.184, 24.898], [9.944, 1.009, 19.196], [3.22, 3.48, 24.536], [2.465, 3.561, 19.625], [6.722, 3.487, 24.541], [8.666, 8.825, 20.678], [4.975, 9.878, 24.957], [4.97, 10.168, 19.168], [10.218, 7.48, 22.939], [3.242, 7.748, 20.802], [8.399, 1.005, 21.273], [4.927, 8.859, 20.882], [8.339, 10.333, 19.324], [6.917, 9.24, 16.627], [6.725, 10.207, 23.144], [8.477, 9.884, 24.955], [6.677, 2.341, 20.805], [3.225, 4.951, 23.145], [6.698, 8.92, 19.05], [6.753, 7.774, 20.769], [10.221, 10.206, 23.133], [6.665, 1.002, 19.252], [3.219, 2.23, 22.949], [1.426, 6.142, 21.262], [4.975, 0.821, 23.435], [10.224, 8.733, 24.523], [1.472, 0.818, 23.422], [10.213, 2.234, 22.943], [1.832, 5.894, 17.542], [4.901, 3.48, 20.851], [10.083, 6.405, 19.284], [8.473, 2.192, 24.906], [4.975, 6.069, 23.433], [4.81, 5.291, 17.722], [3.226, 8.732, 24.527], [6.735, 7.485, 22.948], [3.228, 7.478, 22.944], [3.226, 10.203, 23.136], [4.969, 4.63, 24.965], [5.197, 10.025, 17.177], [1.993, 5.625, 14.005], [1.474, 7.436, 24.892], [5.024, 1.008, 21.294], [1.369, 5.175, 19.44], [8.522, 4.968, 19.863], [8.484, 7.441, 24.905], [6.724, 4.957, 23.151], [3.556, 8.461, 18.765], [8.472, 0.825, 23.428], [1.474, 6.064, 23.426], [5.264, 5.06, 19.7], [4.967, 2.187, 24.91], [10.286, 3.859, 19.516], [4.98, 7.437, 24.903], [8.474, 4.635, 24.962], [10.223, 4.951, 23.141], [8.442, 3.511, 21.209], [6.73, 8.734, 24.533], [10.22, 3.481, 24.532], [1.475, 9.878, 24.947], [1.222, 10.081, 17.366], [3.455, 0.96, 19.114], [5.618, 2.732, 14.565], [4.395, 5.495, 15.245], [1.878, 8.307, 14.935], [3.224, 2.974, 16.586], [2.994, 7.167, 13.98], [3.533, 6.852, 17.518], [6.171, 5.56, 15.746], [4.406, 4.347, 12.424], [6.619, 6.285, 13.933], [6.39, 7.224, 16.615], [6.891, 6.287, 19.44], [10.124, 6.519, 15.502], [3.351, 6.148, 19.481], [7.238, 0.666, 15.73], [5.925, 0.921, 14.44], [6.944, 8.845, 14.584]]}, "structure_after_r2SCAN": {"cell_angstrom": [10.5, 10.5, 30.0], "elements": "Si O Si O O O O O O Si O O O O Si Si O Si O Si O O O O Si O Si Si O O Si O O Si Si Si O O O Si O Si O O O Si Si Si Si O O O O O O O O O O O Si Si O O Si O O Si O O O O O O O Hf Hf O O Hf O O O Hf O O Hf O Hf O O Hf O Hf O O Hf Hf O O Hf O O Hf O O O O Hf Hf Hf O O O O O Hf O Hf O O O O O O O O Hf Hf O O O Hf Hf Hf O O O O O O Hf Hf O Cs O O O O Cs Te Te Te Cs O O O Cs O O Te O", "tags": "000101000011010100011110011110011111011001010010000110010001110111100011112121111121212121212111112212112121222211122122222112111221221212221222111111111111111111", "positions_angstrom": [[9.522, 5.212, 6.258], [1.116, 10.161, 7.468], [8.882, 2.516, 6.251], [1.857, 9.846, 11.48], [2.77, 6.05, 5.425], [8.237, 3.1, 12.214], [8.828, 3.955, 5.474], [6.67, 3.954, 8.824], [2.35, 8.626, 5.543], [1.227, 9.735, 5.878], [0.198, 7.857, 12.198], [9.511, 5.422, 12.3], [7.623, 1.512, 5.984], [4.555, 8.277, 9.909], [9.323, 7.994, 6.197], [3.371, 4.422, 8.986], [2.025, 3.406, 5.163], [4.542, 7.228, 8.708], [2.175, 1.933, 7.213], [2.976, 0.335, 10.873], [8.389, 1.114, 10.479], [0.776, 1.79, 9.404], [2.569, 1.862, 11.335], [5.944, 7.46, 7.889], [6.15, 8.318, 6.509], [4.483, 10.418, 11.316], [9.408, 6.969, 11.806], [10.129, 8.002, 9.285], [2.9, 0.328, 9.246], [8.635, 5.38, 7.625], [1.447, 2.0, 5.756], [6.819, 9.566, 10.196], [6.138, 2.284, 10.783], [6.823, 7.76, 13.398], [9.395, 4.004, 11.543], [1.426, 2.754, 10.565], [1.71, 0.561, 5.035], [4.265, 3.117, 9.262], [5.726, 8.265, 12.279], [3.375, 7.465, 5.993], [9.518, 6.581, 5.415], [7.46, 1.805, 11.624], [7.717, 8.217, 6.09], [4.238, 5.754, 9.354], [3.365, 7.484, 7.619], [2.111, 4.739, 6.139], [1.541, 8.249, 11.365], [8.258, 4.146, 8.6], [6.875, 0.624, 7.15], [3.033, 4.495, 7.434], [9.944, 7.774, 7.703], [7.082, 0.79, 12.8], [0.305, 3.212, 11.616], [5.924, 9.937, 6.602], [8.842, 2.826, 7.848], [9.547, 9.433, 9.774], [4.935, 7.755, 5.538], [0.576, 4.932, 6.637], [10.242, 9.147, 5.509], [1.176, 7.924, 9.786], [8.182, 10.255, 9.625], [5.793, 2.673, 9.252], [5.98, 1.523, 8.142], [9.27, 6.943, 10.178], [5.441, 9.134, 10.957], [9.017, 4.246, 9.998], [8.194, 7.679, 12.54], [1.67, 0.915, 8.366], [10.326, 1.927, 5.879], [8.086, 10.448, 7.995], [2.076, 4.123, 9.929], [2.768, 7.445, 11.984], [1.508, 1.226, 21.366], [1.513, 8.498, 20.747], [1.544, 4.422, 25.043], [3.351, 1.952, 20.819], [8.549, 5.867, 23.513], [8.65, 9.474, 17.509], [8.58, 6.118, 21.451], [10.357, 7.449, 20.962], [5.13, 6.144, 21.374], [6.957, 3.629, 19.357], [6.792, 2.032, 23.037], [10.167, 1.962, 20.843], [1.537, 1.979, 24.98], [9.993, 0.812, 19.264], [3.292, 3.275, 24.619], [2.671, 3.479, 19.706], [6.794, 3.282, 24.623], [8.737, 8.61, 20.721], [5.047, 9.673, 25.04], [5.018, 10.017, 19.3], [10.29, 7.274, 23.022], [3.294, 7.585, 20.911], [8.462, 0.788, 21.351], [4.979, 8.673, 21.005], [8.382, 10.142, 19.39], [6.895, 9.187, 16.638], [6.797, 10.002, 23.226], [8.549, 9.679, 25.037], [6.762, 2.152, 20.886], [3.297, 4.746, 23.228], [6.721, 8.753, 19.163], [6.806, 7.581, 20.853], [10.293, 10.001, 23.216], [6.738, 0.835, 19.318], [3.291, 2.025, 23.032], [1.525, 5.954, 21.322], [5.047, 0.616, 23.517], [10.296, 8.528, 24.606], [1.544, 0.613, 23.505], [10.285, 2.028, 23.026], [1.88, 5.765, 17.616], [5.015, 3.303, 20.974], [10.152, 6.21, 19.365], [8.545, 1.986, 24.989], [5.047, 5.864, 23.516], [4.897, 5.177, 17.759], [3.298, 8.527, 24.61], [6.807, 7.28, 23.031], [3.3, 7.273, 23.027], [3.298, 9.998, 23.219], [5.041, 4.425, 25.048], [5.203, 9.916, 17.282], [1.942, 5.744, 14.044], [1.546, 7.231, 24.975], [5.088, 0.812, 21.354], [1.442, 5.0, 19.509], [8.6, 4.768, 19.956], [8.556, 7.236, 24.988], [6.796, 4.752, 23.234], [3.568, 8.344, 18.882], [8.544, 0.62, 23.511], [1.546, 5.859, 23.509], [5.315, 4.864, 19.776], [5.039, 1.982, 24.993], [10.409, 3.658, 19.649], [5.052, 7.232, 24.986], [8.546, 4.43, 25.044], [10.295, 4.746, 23.223], [8.521, 3.307, 21.288], [6.802, 8.529, 24.616], [10.292, 3.276, 24.615], [1.547, 9.673, 25.03], [1.327, 9.972, 17.488], [3.531, 0.85, 19.191], [5.564, 2.64, 14.454], [4.365, 5.448, 15.295], [1.861, 8.414, 14.935], [3.366, 2.763, 16.67], [2.969, 7.25, 14.037], [3.566, 6.723, 17.633], [6.13, 5.512, 15.784], [4.318, 4.383, 12.484], [6.544, 6.246, 13.941], [6.38, 7.168, 16.626], [6.946, 6.091, 19.533], [10.092, 6.625, 15.588], [3.437, 6.028, 19.52], [7.14, 0.639, 15.714], [5.886, 0.84, 14.378], [6.92, 8.807, 14.584]]}, "run_times": ["melt and quench of 2 cells with the learned potential PET-MAD, 64 runs (162 atoms): 2,031 to 5,428 s each on 4 vCPUs (AMD EPYC, Intel Xeon).", "r²SCAN relaxation, 127 runs (162 atoms): 138 to 1,164 s each on 16 vCPUs (AMD EPYC, Intel Xeon).", "HSE06 single point, 4 runs (162 atoms): 661 to 1,314 s each on 16 vCPUs (AMD EPYC, Intel Xeon)."]}